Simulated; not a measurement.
{"formula": "RuSi", "space_group": "P2_13", "property": "point defect", "of": {"defect": "Ga on Si's site"}, "method": {"name": "HSE06 supercell at one k-point, with the atoms relaxed from where r²SCAN left them after a search in PBEsol, and corrected for its size, with r²SCAN's changes of energy in a larger supercell of 160 atoms", "program": "VASP 6.6.1, with our DFT code for the band gap and the permittivities, our DFT code for the step to the valence-band top and the gap's change on relaxing, and pydefect 0.10.1 for the correction", "known_error": "Only two deep acceptors' levels were checked, which were 0.06 and 0.13 eV deeper than measured; those tests had no larger supercell and no relaxation in the hybrid. Any check of this hybrid's levels against measurement, here or in the notes, used r²SCAN's step from the supercell's highest filled level to the valence-band top. None was repeated with the hybrid's own step, which is used here. That step is calculated in our DFT code, and is taken to be the same in VASP."}, "notes": ["This method can miss carriers that trap themselves on low-spin Co in its oxides, so it may miss one on Ru here, and a shallow level may in truth be deep.", "Only the nearest neighbours are listed, so longer bonds may be left out.", "A shallow level's depth isn't the hybrid's own, since the model takes its mass and permittivity from the study in r²SCAN.", "The remaining notes are on the crystal's structure and ground state.", "In an intermetallic compound, boride, carbide or silicide of a transition metal, the gap in r²SCAN can be too wide as well as too narrow."], "caution": "Some of these results are doubtful; see the notes after them.", "values": {"host_band_gap_eV": 0.74, "stable_charges": [0, -1], "transition_levels": [{"charges": "0/-1", "above_valence_band_eV": 0.01, "below_conduction_band_eV": 0.73, "kind": "shallow acceptor"}]}, "structure": {"cell": {"a": 4.705}, "sites": [["Ru", "4a", 0.1207, 0.1207, 0.1207], ["Si", "4a", 0.4125, 0.4125, 0.4125]], "relaxed_in": "r²SCAN", "starting_structure": "a calculated one from the Materials Project"}, "ground_state": {"method": "r²SCAN", "program": "our DFT code", "energy_above_hull_meV_per_atom": 0, "magnetic_order": "none"}, "notes_on_the_results": {"notes": ["Charges from +1 to −1 were calculated, in a supercell of 72 atoms whose images lie 10.5 Å apart. There, at one mean-value k-point, away from Γ, VASP relaxed nine defect structures with PBEsol, and then, with r²SCAN, the best at each charge that the defect held. A relaxation stops, often at its first step in the second functional, once it is predicted to gain under 4 meV more in the first or 8 meV in the second, and that gain is counted. One that runs out of steps may have up to 50 meV left. The size correction (after Kumagai and Oba) uses a static permittivity of 46, from our DFT code's perturbation theory with r²SCAN. That functional gives this crystal a direct gap of only 0.40 eV, so the permittivity is a rough one, from a coarse k-mesh that avoids the points of high symmetry.", "VASP then relaxed the perfect cell and two of the defect's structures in HSE06, on the same lattice. The perfect cell's atoms moved by up to 0.02 Å, which gained 0.06 eV, and the defect's structures were given the same moves beforehand. The valence-band top is the perfect cell's highest level, moved by HSE06's own step from its k-point to the true top, and the gap of 0.7 eV is HSE06's by our DFT code. The step from the perfect cell's highest filled level to the valence-band top is 0.15 eV, by two HSE06 runs in our DFT code: the relaxed perfect supercell at its one k-point, and the crystal's own cell on a k-mesh, with its atoms given that part of the supercell's moves which keeps the crystal's symmetry. Having only one k-point shifts that level, usually downwards through the exact exchange, and counting the step from it cancels that error.", "With r²SCAN, VASP also relaxed the states that are stable or nearly so in a larger supercell, of 160 atoms whose images lie 14.1 Å apart, and corrected them likewise. That changed their energies by 0.00 eV at −1. HSE06 wasn't run in that cell, and its energies at those charges are given the same changes.", "As the Fermi level rises through the gap, the defect's charge goes from 0 to −1. (0/−1) is shallow: no deeper state of its hole was found, and a hydrogen-like model with a calculated band mass of 1.5 free-electron masses binds it by roughly 0.01 eV. No positive state was found to be stable in the gap.", "Counting from the valence-band top, the study from r²SCAN's energies, in the same gap, has (0/−1) shallow, about 0.01 eV from the valence-band top by a hydrogen-like model.", "At a charge of −1, it has 7 Ru at 2.45 to 2.71 Å and 6 Si at 2.89 to 2.92 Å, where Si had 7 Ru at 2.37 to 2.71 Å and 6 Si at 2.93 Å.", "In HSE06 some of the charge is in a band at a charge of 0, so that state is left out.", "The defect's own relaxation in HSE06 gained 0.00 eV at −1.", "These further numbers aren't settled. A state at a charge of 0 isn't counted, since some of the charge is in a band. If it is counted, then by HSE06's own states, at 0 and −1, (0/−1) lies 0.07 eV above the valence-band top. The energy of so spread a hole depends on the cell. At its one k-point, the perfect crystal's highest filled level lies 0.15 eV below the valence-band top, and the hole gains up to 0.14 eV by exchange with itself."]}, "run_times": {"this_property": ["Our DFT code, r²SCAN single point (8 atoms, 5×5×5 k-mesh): 2 s on 4 vCPUs (AMD EPYC).", "Our DFT code, HSE06 single point with band energies, 3 runs (8 atoms, 128 k-points): from 31 s (bands at 3 k-points) to 77 s (bands at 10 k-points) on 16 vCPUs (AMD EPYC), summing to 3.0 min.", "Our DFT code, r²SCAN single point with band energies (8 atoms, 250 k-points, bands at 4 k-points): 3 s on 4 vCPUs (AMD EPYC).", "Our DFT code, r²SCAN DFPT permittivity and Born charges with their ground state (8 atoms, 5×5×5 k-mesh): 69 s on 4 vCPUs (AMD EPYC).", "Our DFT code, r²SCAN DFPT Γ-point phonons with their ground state (8 atoms, 5×5×5 k-mesh): 4.8 min on 4 vCPUs (AMD EPYC).", "pydefect, finite-size charge corrections, 10 runs: 2 to 3 s each on 4 vCPUs (AMD EPYC), summing to 23 s.", "Our DFT code, HSE06 single point of the perfect supercell for the step to the valence-band top (72 atoms, 1 k-point): 34 s on 16 vCPUs (Intel Xeon).", "Our DFT code, HSE06 single point with band edges, on the relaxed atoms, for the step to the valence-band top (8 atoms, 216 k-points): 15 s on 16 vCPUs (Intel Xeon).", "Our DFT code, HSE06 single point with band edges for the step to the valence-band top (8 atoms, 216 k-points): 58 s on 16 vCPUs (Intel Xeon).", "Its runs, timed or not, include those on the perfect crystal, and the semilocal search for the defect's structures."]}}